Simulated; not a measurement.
{"formula": "ScInSe2", "space_group": "R3m", "property": "point defect", "of": {"defect": "F on Se's site", "site": ["Se", "3a", 0, 0, 0.3999]}, "method": {"name": "r²SCAN+rVV10 supercell at one k-point, searched from several starting structures in PBEsol, corrected for its size, and set against HSE06's band edges", "program": "VASP 6.6.1, with our DFT code for the band edges and the permittivity, and pydefect 0.10.1 for the correction", "known_error": "Twenty donors' levels were 0.15 eV from measured ones on average, but the seven deeper than 0.1 eV were 0.4 off and the worst 1.4; formation energies were 0.5 eV off for Schottky and Frenkel pairs, nearly all in halides, and a like calculation of neutral oxygen vacancies was 0.8 eV off; those tests had no host whose gap r²SCAN closes."}, "notes": ["F₂ is taken as no richer than at 1000 K and 1 bar, and all else is at 0 K."], "caution": "Some of these results are doubtful; see the notes after them.", "values": {"host_band_gap_eV": 0.4, "stable_charges": [1, -1], "further_charges_may_be_stable": true, "transition_levels": [{"charges": "+1/-1", "above_valence_band_eV": 0.09, "below_conduction_band_eV": 0.31}], "formation_energy_with_fermi_level_at_valence_band_top_eV": {"+1": 1.02, "-1": 1.19}, "formation_energy_with_fermi_level_in_mid_gap_eV": 0.99, "growth_for_these_energies": {"favours_the_defect": "most", "chemical_potentials_from_elements_at_0_K_eV": {"F": -4.71, "Se": -1.31}, "in_equilibrium_with": ["the phases into which the crystal would decompose, in its place", "elemental In", "solid InSe from the Materials Project", "solid Sc₂Se₃ from the Materials Project", "solid ScF₃ from the Materials Project"]}}, "structure": {"cell": {"a": 3.869, "c": 23.192}, "sites": [["Sc", "3a", 0, 0, 0], ["In", "3a", 0, 0, 0.168], ["Se", "3a", 0, 0, 0.3999], ["Se", "3a", 0, 0, 0.6007]], "relaxed_in": "r²SCAN+rVV10", "starting_structure": "a calculated one from the Alexandria database"}, "ground_state": {"method": "r²SCAN+rVV10", "program": "our DFT code", "energy_above_hull_meV_per_atom": 46, "magnetic_order": "none"}, "notes_on_the_results": {"notes": ["Charges from +1 to −1 were calculated, in a supercell of 48 atoms whose images lie 11.2 Å apart. There, at one mean-value k-point, away from Γ, VASP relaxed twelve defect structures with PBEsol, and then, with r²SCAN+rVV10, the best at each charge that the defect held. A relaxation stops, often at its first step in the second functional, once it is predicted to gain under 4 meV more in the first or 8 meV in the second, and that gain is counted. One that runs out of steps may have up to 50 meV left. The size correction (after Kumagai and Oba) uses a static permittivity of 31 to 83 by axis. That permittivity may not be converged. Of two sites it is on the one that is lowest at a charge of +1, by 0.00 eV in PBEsol. Its other charges were started only there, and on another site its levels may differ.", "Aligned by the mean electrostatic potential, HSE06's valence-band top lies 0.08 eV below r²SCAN+rVV10's, and its conduction-band bottom 0.24 eV above r²SCAN+rVV10's, whose gap is 0.08 eV with the supercell's settings. Unless it is said below, a deep level stays put while those edges move, so its depth changes by that edge's shift.", "The level (+1/−1) takes more than one electron at once, but there the charge 0 lies 0.08 eV higher by a hydrogen-like estimate, so near that a negative U isn't shown.", "At a charge of +1, it has 3 Sc at 2.26 Å, where Se had 3 Sc at 2.72 Å and 3 In at 3.24 Å (of which 3 In are now 4.10 Å away), and lies 0.9 Å off the site. At a charge of −1, it has 3 Sc at 2.28 Å, where Se had 3 Sc at 2.72 Å and 3 In at 3.24 Å (of which 3 In are now 3.58 to 4.43 Å away), and lies 0.9 Å off the site, and 4 In atoms have moved 0.8 to 0.9 Å off their sites.", "These energies put the crystal 46 meV per atom above its competing phases of other formulas, so it is taken as level with them, which narrows the chemical potentials' range or fixes them.", "The level (+1/−1) lies so near the valence-band top that the charge +1 may not be stable. Only the nearest neighbours are listed, so longer bonds may be left out.", "The remaining notes are on the crystal's structure and ground state.", "Another structure of this formula, one built by analogy with a form of TlScSe₂, in space group R-3m, lies 10 meV per atom below the crystal.", "In r²SCAN+rVV10, a gap as narrow as this crystal's is often half the real one, or less."]}, "run_times": {"this_property": ["Our DFT code, r²SCAN single point, 3 runs (4 atoms): from 7 s (100 k-points) to 36 s (2,646 k-points) on 4 vCPUs (AMD EPYC), summing to 52 s.", "Our DFT code, r²SCAN single point with band energies, 3 runs (4 atoms, 256 k-points): from 11 s (bands at 19 k-points) to 20 s (bands at 151 k-points) on 4 vCPUs (AMD EPYC), summing to 43 s.", "Our DFT code, HSE06 single point with band energies (4 atoms, 196 k-points, bands at 2 k-points): 53 s on 16 vCPUs (AMD EPYC).", "Our DFT code, r²SCAN single point with band energies (4 atoms, 256 k-points, bands at 4 k-points): 7 s on 4 vCPUs (AMD EPYC).", "Our DFT code, r²SCAN DFPT Γ-point phonons, permittivity and Born charges with their ground state (4 atoms, 256 k-points, 500-point k-mesh for the density and further k-points of its own for the field's response): 35 s on 16 vCPUs (AMD EPYC).", "Our DFT code, r²SCAN DFPT Γ-point phonons with their ground state (4 atoms, 1,323 k-points): 27 s on 16 vCPUs (AMD EPYC).", "pydefect, finite-size charge corrections, 11 runs: 2 to 3 s each on 4 vCPUs (AMD EPYC), summing to 30 s.", "Its runs, timed or not, include those on the perfect crystal, and any on an element, but not those behind its hull of competing phases."]}}